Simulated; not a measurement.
{"subject": "A step of wet etching: the Sn–O bond of SnF₃–OSi(OH)₃, attacked in water by OH⁻, with 3 further water molecules", "context": "The cluster is a free molecule that stands for one site of a silicate of Sn, with no lattice to hold it. A metal starts with at most four neighbours here, fewer than it has in many solids, and so may react far more easily than its film. Its levels include its uptake of water, which is taken to be fast, so they aren't like for like with a nonmetal's. It can take up only the case's own few waters, which it shares with any second metal, so it may still have too few. The etchant is met in TMAH, KOH and ammonia baths. Clusters and etchants are crossed systematically, so this needn't be a workable etch, and one step's rate isn't a film's etch rate.", "cluster_smiles": "O[Si](O)(O)[O:2][Sn:1]([F])([F])[F]", "etchant_smiles": "[OH-:3]", "numbered_atoms": "1 is the centre, 2 leaves it, and 3 or an atom like it attacks. Protons on N, O, S and halogens are free to move, so the names are of the starting forms.", "total_charge": -1, "method": {"search": "A learned potential (OrbMol-v2), with a correction for the solvent that we fitted to DFT, searched at random for the complexes, intermediates and saddles, with protons passing directly or by way of the other molecules. It kept only paths on which the named etchant breaks the named bond, though a water may bind the centre too, and which leave the cluster's other bonds whole. So an attack by another of the molecules, on another bond or on a capping group may be faster. It also left out structures with a further bridge to a metal, which can be much lower. Most of that search ran on a quicker network that we taught to copy the potential, which then refined the lowest. A second search tried more of the waters on each metal, and other ways of sharing them and their protons, at the minima and saddles of the likelier paths, and a third did so again at those that then seemed to decide the barrier. DFT converged those that seemed clearly lower, and ωB97M-V chose among them. B3LYP-D4 binds each of a metal's ligands about 10 kJ/mol more weakly than ωB97M-V. That, and its liking for H₃O⁺, were then allowed for in choosing those forms, the paths and the side wells. All structures are closed shells, so no path by way of radicals, or of the solid's own electrons and holes, was searched.", "structures_and_vibrations": "B3LYP-D4 in PySCF, in a C-PCM continuum of water with SMD's radii (but at least 2 Å for metals), then converged the lowest candidates, followed each saddle downhill to both its ends by relaxations in short steps, and gave the vibrations, by differences of its forces. Its basis is def2-SVP on H to F, and def2-TZVP on heavier atoms without the main groups' f functions, with diffuse functions on N, chalcogens and halogens. Every structure, vibration and energy here is from DFT or beyond. ", "energies": "Final energies are single points by PySCF, in the def2-TZVPD basis with density fitting, in SMD's continuum of water at 25 °C, with SMD18's radii for Br and I and at least 2 Å for each metal. Elements past Kr have def2's scalar-relativistic core potentials, and there is no other relativity, no spin–orbit coupling and no counterpoise correction. The second continuum is C-PCM, with 1.2 times the van der Waals radii (1.32 Å for H, and at least 2.4 Å for metals) and no surface tensions. The values in a vacuum are on the same structures. There most ions with two or more negative charges don't bind their last electrons, which only the basis holds in. CCSD(T) is a composite estimate of its basis limit in a vacuum, with ωB97M-V's solvation energy added: Hartree–Fock in quadruple zeta, MP2's correlation extrapolated from triple and quadruple zeta (both by PySCF), and Psi4's DLPNO-CCSD(T) less its local MP2 in triple zeta, with its normal cut-offs, but for a tight one on pairs and looser ones on triples. The bases are jun-cc-pV(n+d)Z for H, B to F and Al to Cl, cc-pwCVnZ for the d block, and aug-cc-pwCVnZ less its highest diffuse shell for the heavier p block, with core potentials from Cu on. The d block's outer cores and the heavier p block's d shells are correlated, and other cores are frozen. On 14 small reactions of ours, the local approximation was 0.014 eV (0.6% of their mean size) from canonical CCSD(T) on average, and at most 0.04 eV (3%), and bound every complex a little too weakly.", "charges_and_bond_orders": "Charges, Wiberg's bond orders (both in intrinsic atomic orbitals) and frontier levels are ωB97M-V's in SMD. Atoms are numbered by their lines in that point's own structure, and angles are in degrees.", "free_energies": "A free energy adds to each method's energy the zero-point and thermal terms of a rigid rotor and harmonic oscillator, with Grimme's free-rotor entropy for soft modes, at 1 mol/L. Each state is the lowest arrangement that was found for it, with no symmetry number or entropy of conformers, so values are for one bond. Changes of conformer and of hydrogen bonds, the moves of protons away from an intermediate's centre or within the reactants' and products' complexes, and a metal's uptake of water are all taken to be fast.", "barriers_and_rates": "The barrier is the largest rise in free energy along the path, from the separate reactants, their complex, or any intermediate that is reached before that rise's top. B3LYP-D4, with estimated thermal terms, judges which minima off the path are so reached. But where such a minimum seemed deep enough to raise the barrier, and its way in lay within about 30 kJ/mol of that top, ωB97M-V at 25 °C settles it for all methods. Every method's barrier is along the path that is lowest by ωB97M-V, which needn't be its own lowest. Rates are Eyring's, with no tunnelling or recrossing. The continuum is that of pure water at 25 °C at every temperature, which is a rough stand-in for a hot or concentrated bath, and its own entropy is counted in the energy. Bringing molecules together costs a gas's entropy here, so a barrier from the separate reactants probably grows too fast with temperature, by roughly 15 kJ/mol in 100 K, and these rates give no reliable activation energy."}, "known_errors": "These calculations missed their check against measurements, in every method. On 31 measured rates of molecules in water, ωB97M-V's barriers are 13 kJ/mol (17%) off on average, which is over a hundredfold in rate. It orders 49 of 53 clearly different pairs of molecules' rates rightly, but its differences are about as far off as the measured ones are large. Against 19 etch rates of Si, Ge and their compounds, each taken as one site's barrier, it's 27 kJ/mol (30%) off, and orders only 16 of 21 clear pairs rightly, so it doesn't predict selectivities. Its 22 activation energies are 30 kJ/mol (51%) too low on average. No molecule tested an oxidation, fluoride's attack on Si, or any bond of Si or Ge but Si–O, and nothing tested HfO₂, ZrO₂, a low-k film or any III–V compound but AlN. For metals, ωB97M-V's barriers are 15 kJ/mol (29%) too low on average for eight exchanges on dissolved Al and Ga. Against nine etch rates of metals' oxides they are 44 (54%) too low, and order only 8 of 14 clear pairs rightly. Water's own path also runs in such a bath, so a barrier above water's doesn't mean that this etchant slows the step. In our own tests, three new searches in place of the one, with an earlier and less thorough way of following them up, moved 102 barriers by 4 kJ/mol (6%) on average, 13 of them by over 10, and by at most 26. Converging and vibrating the structures again in a triple-zeta basis on every atom moved 21 smaller cases' barriers by 1.2 kJ/mol (1.4%) on average, and by at most 4. The forces leave out the grid's response. Adding it, on a finer grid, moved 34 structures' free energies by 0.3 kJ/mol on average (0.4% of a typical barrier), and by at most 3.", "separate_reactants": {"about": "The zero of every level is the cluster alone at 1 mol/L, and the etchant together with its waters at 1 mol/L, each in the continuum. Its metal has taken up no more water there, so the other levels include any that it then binds.", "cluster": {"centre": "Sn6", "centre's_charge": 2.27, "centre's_neighbours": [{"atoms": "Sn6–O5", "group": "O(Si), which leaves", "length_ang": 1.927, "bond_order": 0.73, "charge": -1.01, "hydrogen_bonds_accepted": 0}, {"atoms": "Sn6–F7", "group": "F", "length_ang": 1.927, "bond_order": 0.61, "charge": -0.6, "hydrogen_bonds_accepted": 0, "angle_from_the_leaving_atom": 110}, {"atoms": "Sn6–F8", "group": "F", "length_ang": 1.931, "bond_order": 0.6, "charge": -0.6, "hydrogen_bonds_accepted": 0, "angle_from_the_leaving_atom": 113}, {"atoms": "Sn6–F9", "group": "F", "length_ang": 1.93, "bond_order": 0.6, "charge": -0.6, "hydrogen_bonds_accepted": 0, "angle_from_the_leaving_atom": 115}], "highest_filled_eV": -11.766, "lowest_empty_eV": -1.07}, "etchant_with_its_waters": {"molecules": "OH⁻ + 3 H₂O", "highest_filled_eV": -9.85}}, "mechanism": "hydrolysis, in which the metal's uptake of water isn't counted as a step of its own", "lowest_path_found": [{"point": "the reactants' complex", "molecules": "SiSnH₆O₆F₃⁻ + 2 H₂O", "free_energy_at_25_C_kJ_per_mol": {"ωB97M-V": -206.0, "PBE0-D3(BJ)": -192.8, "r²SCAN-D4": -210.5, "LC-ωPBE-D3(BJ)": -196.7, "ωB97M-V in C-PCM": -225.5}, "energy_without_thermal_terms_by_ωB97M-V_kJ_per_mol": -297.9, "centre": "Sn6", "centre's_charge": 2.06, "centre's_neighbours": [{"atoms": "Sn6–O5", "group": "O(Si), which leaves", "length_ang": 2.019, "bond_order": 0.54, "charge": -1.06, "hydrogen_bonds_accepted": 0}, {"atoms": "Sn6–F7", "group": "F", "length_ang": 2.035, "bond_order": 0.43, "charge": -0.65, "hydrogen_bonds_accepted": 1, "angle_from_the_leaving_atom": 90}, {"atoms": "Sn6–F8", "group": "F", "length_ang": 2.002, "bond_order": 0.47, "charge": -0.68, "hydrogen_bonds_accepted": 0, "angle_from_the_leaving_atom": 93}, {"atoms": "Sn6–F9", "group": "F", "length_ang": 2.007, "bond_order": 0.47, "charge": -0.68, "hydrogen_bonds_accepted": 0, "angle_from_the_leaving_atom": 175}, {"atoms": "Sn6–O12", "group": "OH", "length_ang": 2.024, "bond_order": 0.57, "charge": -0.91, "hydrogen_bonds_accepted": 1, "angle_from_the_leaving_atom": 90}, {"atoms": "Sn6–O13", "group": "OH₂", "length_ang": 2.208, "bond_order": 0.32, "charge": -0.73, "hydrogen_bonds_accepted": 0, "angle_from_the_leaving_atom": 91}]}, {"point": "saddle 1", "what": "Between the two ends of its descents, Sn6–O5 breaks.", "unstable_mode_per_cm": "52i", "that_mode_mostly_changes": ["O5–Sn6"], "free_energy_at_25_C_kJ_per_mol": {"ωB97M-V": -152.9, "PBE0-D3(BJ)": -146.0, "r²SCAN-D4": -159.0, "LC-ωPBE-D3(BJ)": -143.3, "ωB97M-V in C-PCM": -174.0}, "energy_without_thermal_terms_by_ωB97M-V_kJ_per_mol": -242.2, "centre": "Sn6", "centre's_charge": 2.1, "centre's_neighbours": [{"atoms": "Sn6–O5", "group": "OH(Si), which leaves", "length_ang": 3.465, "bond_order": 0, "charge": -0.93, "hydrogen_bonds_accepted": 0}, {"atoms": "Sn6–F7", "group": "F", "length_ang": 2.012, "bond_order": 0.45, "charge": -0.64, "hydrogen_bonds_accepted": 1, "angle_from_the_leaving_atom": 77}, {"atoms": "Sn6–F8", "group": "F", "length_ang": 2.011, "bond_order": 0.47, "charge": -0.68, "hydrogen_bonds_accepted": 0, "angle_from_the_leaving_atom": 100}, {"atoms": "Sn6–F9", "group": "F", "length_ang": 1.973, "bond_order": 0.52, "charge": -0.65, "hydrogen_bonds_accepted": 0, "angle_from_the_leaving_atom": 168}, {"atoms": "Sn6–O12", "group": "OH", "length_ang": 1.994, "bond_order": 0.65, "charge": -0.87, "hydrogen_bonds_accepted": 1, "angle_from_the_leaving_atom": 70}, {"atoms": "Sn6–O13", "group": "OH", "length_ang": 1.993, "bond_order": 0.65, "charge": -0.88, "hydrogen_bonds_accepted": 1, "angle_from_the_leaving_atom": 72}]}, {"point": "the products' complex", "molecules": "SnH₄O₃F₃⁻ + SiH₄O₄ + H₂O", "free_energy_at_25_C_kJ_per_mol": {"ωB97M-V": -193.1, "PBE0-D3(BJ)": -181.5, "r²SCAN-D4": -199.6, "LC-ωPBE-D3(BJ)": -183.5, "ωB97M-V in C-PCM": -215.4}, "energy_without_thermal_terms_by_ωB97M-V_kJ_per_mol": -280.7, "centre": "Sn6", "centre's_charge": 2.06, "centre's_neighbours": [{"atoms": "Sn6–O5", "group": "OH(Si), which leaves", "length_ang": 4.179, "bond_order": 0, "charge": -0.95, "hydrogen_bonds_accepted": 0}, {"atoms": "Sn6–F7", "group": "F", "length_ang": 2.007, "bond_order": 0.47, "charge": -0.68, "hydrogen_bonds_accepted": 0}, {"atoms": "Sn6–F8", "group": "F", "length_ang": 2.035, "bond_order": 0.43, "charge": -0.66, "hydrogen_bonds_accepted": 1}, {"atoms": "Sn6–F9", "group": "F", "length_ang": 2.008, "bond_order": 0.47, "charge": -0.68, "hydrogen_bonds_accepted": 0}, {"atoms": "Sn6–O10", "group": "OH", "length_ang": 2.034, "bond_order": 0.56, "charge": -0.91, "hydrogen_bonds_accepted": 1}, {"atoms": "Sn6–O12", "group": "OH", "length_ang": 2.036, "bond_order": 0.55, "charge": -0.9, "hydrogen_bonds_accepted": 1}, {"atoms": "Sn6–O13", "group": "OH₂", "length_ang": 2.202, "bond_order": 0.34, "charge": -0.73, "hydrogen_bonds_accepted": 0}], "imaginary_modes_counted_as_real_per_cm": ["16i"]}], "barrier": {"at_25_C_kJ_per_mol": {"ωB97M-V": 53.1, "PBE0-D3(BJ)": 46.8, "r²SCAN-D4": 51.5, "LC-ωPBE-D3(BJ)": 53.5, "ωB97M-V in C-PCM": 51.5}, "range_over_the_methods_kJ_per_mol": 6.7, "that_range_as_percent_of_ωB97M-V's_barrier": 13, "by_ωB97M-V_it_runs": "from the reactants' complex to saddle 1", "its_parts_by_ωB97M-V_kJ_per_mol": {"energy_in_a_vacuum": 3.5, "the_continuum": 52.2, "zero_point_energy": -2.0, "thermal_enthalpy": -1.2, "minus_T_times_entropy": 0.6}, "the_same_rise_by_the_structures'_B3LYP-D4_kJ_per_mol": 52.4}, "rates": [{"celsius": 25, "barrier_by_ωB97M-V_kJ_per_mol": 53.1, "log10_of_the_rate_per_second_with_1_mol_per_L_of_etchant": {"ωB97M-V": 3.5, "PBE0-D3(BJ)": 4.6, "r²SCAN-D4": 3.8, "LC-ωPBE-D3(BJ)": 3.4, "ωB97M-V in C-PCM": 3.8}}, {"celsius": 80, "barrier_by_ωB97M-V_kJ_per_mol": 53.4, "log10_of_the_rate_per_second_with_1_mol_per_L_of_etchant": {"ωB97M-V": 5.0, "PBE0-D3(BJ)": 5.9, "r²SCAN-D4": 5.2, "LC-ωPBE-D3(BJ)": 4.9, "ωB97M-V in C-PCM": 5.2}}], "net_reaction": {"about": "That bond's reaction with the neutral reagent, between separate molecules in the continuum with no explicit water, each at 1 mol/L but for water, which is pure. Against eight measured equilibria, ωB97M-V's net reactions are 28 kJ/mol (109%) too favourable for the four in which HF replaces a borate's OH, and 6 (47%) off on average for the rest.", "smiles": "O + O[Si](O)(O)[O][Sn]([F])([F])[F] >> O[Si](O)(O)O + [OH][Sn]([F])([F])[F]", "free_energy_at_25_C_kJ_per_mol": {"ωB97M-V": -13.4, "PBE0-D3(BJ)": -14.0, "r²SCAN-D4": -15.1, "LC-ωPBE-D3(BJ)": -10.8, "CCSD(T)": -11.9, "ωB97M-V in C-PCM": -7.7}, "energy_without_thermal_terms_by_ωB97M-V_kJ_per_mol": 8.1}, "starts_in_the_search": 12810, "series": ["MF₃–OSi(OH)₃, in which what changes is the element M", "SnF₃–OSi(OH)₃ with each etchant"], "structures_ang": {"the separate cluster": ["O 0.607 0.539 -1.526", "Si -0.114 1.095 -0.174", "O 0.739 2.201 0.667", "O -1.532 1.784 -0.575", "O -0.322 -0.248 0.753", "Sn -0.023 -2.138 0.524", "F -0.833 -3.117 1.972", "F 1.844 -2.628 0.525", "F -0.765 -2.884 -1.095", "H 0.845 1.141 -2.247", "H 1.567 1.939 1.098", "H -2.012 2.315 0.078"], "the reactants' complex": ["O -2.432 -2.617 -0.506", "Si -0.974 -1.859 -0.613", "O 0.208 -3.005 -0.519", "O -1.033 -1.183 -2.103", "O -0.752 -0.745 0.534", "Sn 0.772 -0.088 1.683", "F 1.777 -1.825 1.348", "F -0.014 -0.848 3.360", "F 2.386 0.536 2.700", "O -1.216 2.752 -0.407", "O 0.236 1.235 -2.034", "O -0.117 1.726 1.812", "O 1.875 0.600 -0.103", "H -2.551 -3.248 0.220", "H 0.915 -2.780 0.124", "H -0.576 -0.312 -2.196", "H -2.155 2.513 -0.392", "H 0.571 1.725 -2.801", "H -0.360 1.861 -1.527", "H -0.840 2.389 0.443", "H 0.435 2.360 2.296", "H 2.541 -0.034 -0.419", "H 1.304 0.848 -0.901"], "saddle 1": ["O -0.629 -3.703 0.576", "Si -0.404 -2.086 0.780", "O -1.824 -1.600 1.418", "O 0.887 -1.886 1.761", "O -0.063 -1.289 -0.608", "Sn 1.717 1.641 -0.101", "F 0.192 1.819 1.200", "F 3.222 1.370 -1.406", "F 2.453 3.372 0.493", "O -1.804 0.460 -1.715", "O -2.382 0.989 0.959", "O 2.429 0.186 1.063", "O 0.428 1.955 -1.589", "H 0.156 -4.245 0.411", "H -2.068 -0.639 1.318", "H 1.469 -1.109 1.549", "H -2.207 0.428 -2.595", "H -1.494 1.377 1.113", "H -2.415 0.894 -0.018", "H -0.775 -0.789 -1.076", "H 3.247 -0.177 0.682", "H -1.036 1.085 -1.775", "H 0.899 1.947 -2.440"], "the products' complex": ["O -0.851 -0.086 2.393", "Si -2.003 -0.804 1.503", "O -3.370 -1.005 2.372", "O -2.233 0.209 0.203", "O -1.611 -2.295 0.984", "Sn 1.745 -0.519 -0.763", "F 1.916 -0.803 -2.742", "F 2.799 1.205 -1.005", "F 3.464 -1.517 -0.477", "O 0.535 -2.140 -0.557", "O 0.976 3.168 -1.262", "O 1.496 -0.103 1.215", "O -0.014 0.697 -1.289", "H 0.066 -0.049 1.978", "H -3.773 -0.235 2.801", "H -2.919 -0.033 -0.440", "H 0.379 -2.568 -1.414", "H 1.829 2.686 -1.204", "H 0.990 3.609 -2.125", "H 0.183 1.677 -1.299", "H 2.030 0.663 1.478", "H -0.829 0.557 -0.737", "H -0.805 -2.313 0.386"]}, "run_times": ["search by a learned potential (OrbMol-v2) plus a model of solvation, 6 runs (11 to 23 atoms): 112 to 1,015 s each on 16 vCPUs (AMD EPYC).", "convergence of saddles, with the descents to their ends, by B3LYP-D4 in C-PCM water, in PySCF (23 atoms): 562 s on 8 vCPUs (AMD EPYC).", "relaxation of the lowest candidates by B3LYP-D4 in C-PCM water, in PySCF, 3 runs (12 to 23 atoms): 286 to 379 s each on 8 vCPUs (AMD EPYC, Intel Xeon).", "vibrations by B3LYP-D4 in C-PCM water, in PySCF, 4 runs (12 to 23 atoms): 131 to 911 s each on 16 vCPUs (AMD EPYC, Intel Xeon).", "def2-TZVPD single points in PySCF, in four functionals in SMD water, and in ωB97M-V also in C-PCM and a vacuum, 3 runs (23 atoms): 368 to 556 s each on 8 vCPUs (AMD EPYC, Intel Xeon).", "relaxation of the lowest candidates by B3LYP-D4 in C-PCM water, in PySCF, 4 runs (3 to 11 atoms): 17 to 108 s each on 4 vCPUs (AMD EPYC).", "vibrations by B3LYP-D4 in C-PCM water, in PySCF, 4 runs (3 to 11 atoms): 7 to 101 s each on 4 vCPUs (AMD EPYC).", "search by a learned potential (OrbMol-v2) plus a model of solvation, 3 runs (3 to 9 atoms): 10 to 208 s each on 4 vCPUs (AMD EPYC).", "def2-TZVPD single points in PySCF, in four functionals in SMD water, and in ωB97M-V also in C-PCM and a vacuum, 5 runs (3 to 12 atoms): 18 to 250 s each on 4 vCPUs (AMD EPYC, Intel Xeon)."]}